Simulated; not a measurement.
{"formula": "Cu2HgI4", "space_group": "I-42m", "property": "band gap under pressure", "method": {"name": "r²SCAN+rVV10, from cells of slightly less and more volume with the shape and atoms relaxed, at 0 K", "program": "dft", "known_error": "In our tests of r²SCAN on nine mostly stiff crystals without moments, the gap's dE/d ln V was on average 1.0 eV from the measured one and its dE/dP 7 meV per GPa, though a soft crystal's error per GPa can be many times that."}, "notes": ["The slopes leave out spin–orbit coupling, which can change them.", "The remaining notes are on the crystal's structure and ground state.", "r²SCAN binds monovalent Cu in halides too weakly against divalent Cu and the metal, by 0.3 to 0.5 eV for each Cu atom in our tests against measurement. So it makes the real CuCl, CuBr and CuI unstable, and halides with less Cu too stable.", "r²SCAN+rVV10 puts Cu's and Ag's filled d levels too high, so such a compound's gap is typically 1 to 2 eV too narrow, and can close.", "With spin–orbit coupling a gap in r²SCAN+rVV10 is usually too narrow, so it needn't be nearer the real one than the gap without."], "caution": "Some of these results are doubtful; see the notes after them.", "structure": {"cell": {"a": 6.03, "c": 12.348}, "sites": [["Cu", "4d", 0, 0.5, 0.25], ["Hg", "2a", 0, 0, 0], ["I", "8i", 0.2273, 0.2273, 0.3692]], "relaxed_in": "r²SCAN+rVV10", "starting_structure": "a measured one from the Crystallography Open Database"}, "values": {"gap_slope_with_pressure_meV_per_GPa": 5.1, "gap_slope_with_log_volume_eV": -0.12, "least_direct_gap_slope_with_log_volume_eV": -0.12, "hydrostatic_bulk_modulus_GPa": 24.3}, "ground_state": {"method": "r²SCAN+rVV10", "program": "dft", "energy_above_hull_meV_per_atom": 5, "band_gap_eV": 0.88, "band_gap_with_spin_orbit_eV": 0.73, "magnetic_order": "none"}, "notes_on_the_results": {"notes": ["With 2% less and more volume (steps of 0.02 in ln V), and the shape and atoms relaxed, the pressure changes by +0.52 and −0.45 GPa, which is a bulk modulus of 24.3 GPa. Each 1% of volume changes a by 0.23% and c by 0.54%.", "The r²SCAN+rVV10 gap changes by +2 meV when squeezed and by −3 meV when stretched, so dE/d ln V is −0.12 eV and dE/dP is 5.1 meV per GPa.", "The gap stays direct, so the least direct gap has nearly the same slope.", "A slope of under 1 eV in the volume is within the method's error, so even its sign is unsure."]}, "run_times": {"this_property": ["r²SCAN+rVV10 relaxation in a fixed cell, 7 runs (7 atoms, 200 k-points): from 8 s (1 step) to 19 s (4 steps) on 16 vCPUs (AMD EPYC), summing to 83 s.", "r²SCAN+rVV10 single point with band energies, 3 runs (7 atoms, 5×5×5 k-mesh, bands at 31 k-points): 17 to 19 s each on 4 vCPUs (AMD EPYC), summing to 54 s.", "Together these used 26 vCPU-minutes."]}}